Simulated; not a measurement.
{"material": "ZrO2, as a (001) film at +2% biaxial strain", "series": ["Fluorite oxides, in a cell of 32 formula units, as a (001) film at +2% strain: the host changes", "ZrO2, in a cell of 32 formula units, as a (001) film: the strain changes", "ZrO2, in a cell of 32 formula units, as a film at +2% strain: the film's plane changes"], "method": "Plane-wave PAW DFT in our DFT code, with static nuclei, in a neutral periodic cell of 32 formula units, Zr32O64. Structures were searched with the learned potential PET-MAD, which also proposed the steps, and relaxed on r²SCAN+rVV10's forces at the k-point (¼, ¼, ¼). Values in r²SCAN, PBEsol and LDA are each relaxed again in that functional, on its own lattice, and HSE06's are single points on the r²SCAN+rVV10 structures. Energies, gaps and charges are taken on four k-points that include Γ, after a search for lower electronic states, which also tries spin in the main method, and in the others if the gap is narrow. A gap is between the last filled and the first empty level there, a defect's included. The smooth cutoff is centred at 570 eV, or 510 eV in HSE06. The film is a bulk cell with no surfaces, whose plane is held at this strain from the same composition's stress-free polar phase (positive is tensile). It can stretch and shear out of that plane. The polar phase's long axis is a, its polar and spacer layers alternate along b, and its polar axis is c. Space groups are those of the pure oxides. The starting state was tested for a plateau by relaxing its atoms further, towards 0.001 eV/Å, and then its cell if they moved, and any fall of over 0.5 meV per formula unit was kept. The reversed states and any minimum on a route weren't tested so. The RPA (with screening to 400 eV) is a single point on r²SCAN's orbitals, with the r²SCAN+rVV10 structures folded back to their small cells (4×4×4 k-points for 12 atoms). Coordinations are Hoppe's effective ones, with their weighted bond lengths. Uniform reversal is a climbing elastic band on which the rows of anions along c are held in step, as is the ions' net shift along a and b. The atoms are otherwise free. A barrier is its top over the starting state. That top wasn't tested for a second unstable direction, so a lower way may lie beside it. The polarisation is half the charge that a reversal moves along c, by Berry phases. Those phases, and the images' and the reversed state's energies, are at (¼, ¼, ¼). The steepest slope is the field along c at which the band's own path would run downhill throughout. Nothing is relaxed in a field, so it only estimates the intrinsic coercive field. Real films switch by nuclei and moving walls, at lower fields. The free path holds no atoms, and its barrier depends on the cell's size. It was searched with PET-MAD, on which its way between the saddles rests. The other methods have only the saddle that is highest in the main one.", "known_errors": ["The checks against measurements give mean differences, for r²SCAN+rVV10 unless another method is named. Our marks were set beforehand. A value's is in brackets, and changes between compositions or stresses have to be within 50% of their size, with 80% going the right way.", "The polarisation by the tetragonal route, against spontaneous ones inferred from Y-doped HfO2 films: 12% off on 3 values (mark 20%). This met our marks.", "That polarisation, against √3 times the remanent one of (111) HfO2 films with Ce, Y or Zr: 2.1 times as large on 5 values (mark 20%); the changes are 46% off; 2 of 2 go the right way. This missed our marks. A remanent value counts only the part of a film that is polar and switches.", "The steepest slope of a uniform reversal's energy against its polarisation, on the route where it's least, against the coercive fields along c of (111) HfO2 films with Ce, Y or Zr: 7.7 times as large on 5 values (mark 50%). This missed our marks. Films switch by nuclei and moving walls.", "Barriers have no measured values. Other dopants weren't checked, nor the effects of vacancies or strain.", "VASP's r²SCAN+rVV10 differs by 4% on 22 barriers (of 74 meV per formula unit on average).", "In undoped crystals, on 24 barriers (of 106 meV per formula unit on average), the differences from the RPA are 5% for r²SCAN+rVV10, 7% for r²SCAN, 5% for PBEsol, 9% for LDA and 12% for HSE06.", "The free path is searched twice, the second time harder, and the lower sound one is kept. ", "Our DFT code warns that the Berry phases' mesh is coarse, but 2×2×4 k-points changed 15 polarisations by 0.3% at most.", "Another quasi-random arrangement of the dopants changed 48 uniform barriers by 11% on average, and 37 meV per formula unit at most."], "doubts": ["Some of these results are doubtful; see the notes after them."], "starting_state": {"r²SCAN+rVV10": {"a_b_c_A": [5.376, 5.162, 5.025], "volume_per_cation_site_A3": 34.86, "by_element": {"Zr": {"coordination": 6.6, "bond_A": 2.157, "bader_charge_e": 2.69}, "O": {"coordination": 3.3, "bond_A": 2.157, "bader_charge_e": -1.35}}, "mean_anion_shifts_from_fluorite_A": {"tetragonal_along_a": 0.382, "polar_along_c": 0.263, "antipolar_along_c": 0.262}, "mean_stress_in_the_plane_GPa": 8.0}, "gap_eV": {"r²SCAN+rVV10": 4.4, "HSE06": 5.52}}, "uniform_reversal": {"by the tetragonal structure": {"motion": "The threefold oxygens go back through their fluorite sites, and the same layers end polar.", "barrier_meV_per_formula_unit": {"r²SCAN+rVV10": 40.3, "LDA": 45.2, "HSE06": 41.1, "RPA@r²SCAN": 47.7}, "polarisation_uC_per_cm2": {"r²SCAN+rVV10": 45.5, "r²SCAN": 42.7, "PBEsol": 46.5, "LDA": 50.2}, "steepest_slope_as_a_field_there_and_back_MV_per_cm": {"r²SCAN+rVV10": [9.8, 9.8], "LDA": [10.7, 10.7]}, "reversed_state's_energy_meV_per_formula_unit": {"r²SCAN+rVV10": 0.0, "r²SCAN": 0.0, "PBEsol": 0.0, "LDA": 0.0}, "no_field": "In r²SCAN and PBEsol the band takes another way, or is too irregular for one.", "r²SCAN+rVV10": {"tetragonal_minimum": "yes", "anions'_mean_travel_against_the_cations_A": 0.526, "effective_charge_of_an_anion_over_that_travel_e": -1.88, "images": {"charge_switched_uC_per_cm2": [0.0, 6.7, 13.0, 19.8, 27.0, 33.3, 45.6, 57.6, 63.9, 71.2, 78.0, 84.2, 91.0], "energy_meV_per_formula_unit": [0.0, 5.4, 17.8, 31.1, 39.1, 40.3, 37.9, 40.3, 39.0, 31.0, 17.7, 5.3, 0.0], "largest_force_left_eV_per_A": 0.02}}, "top": {"r²SCAN+rVV10": {"a_b_c_A": [5.376, 5.162, 5.043], "angles_deg": [90.0, 90.2, 90.0], "volume_per_cation_site_A3": 34.98, "by_element": {"Zr": {"coordination": 5.8, "bond_A": 2.134, "bader_charge_e": 2.69}, "O": {"coordination": 2.9, "bond_A": 2.134, "bader_charge_e": -1.35}}, "mean_anion_shifts_from_fluorite_A": {"tetragonal_along_a": 0.341, "polar_along_c": -0.066, "antipolar_along_c": -0.064}, "mean_stress_in_the_plane_GPa": 7.5}, "gap_eV": {"r²SCAN+rVV10": 4.67, "HSE06": 5.77}}}, "with the layers changing roles": {"motion": "The spacer layers turn polar as the polar ones turn into spacers. Halfway is the Pbcn structure, or the tetragonal one where the antipolar shift vanishes.", "barrier_meV_per_formula_unit": {"r²SCAN+rVV10": 40.3, "HSE06": 40.6, "RPA@r²SCAN": 47.6}, "polarisation_uC_per_cm2": {"r²SCAN+rVV10": 45.5, "r²SCAN": 42.7, "PBEsol": 46.5, "LDA": 50.3}, "steepest_slope_as_a_field_there_and_back_MV_per_cm": {"r²SCAN+rVV10": [9.6, 9.5]}, "reversed_state's_energy_meV_per_formula_unit": {"r²SCAN+rVV10": 0.0, "r²SCAN": 0.0, "PBEsol": 0.0, "LDA": 0.0}, "no_field": "In r²SCAN, PBEsol and LDA the band takes another way, or is too irregular for one.", "antipolar_shift_near_halfway_A": {"r²SCAN+rVV10": 0.03, "r²SCAN": 0.14, "PBEsol": 0.17, "LDA": 0.02}, "r²SCAN+rVV10": {"anions'_mean_travel_against_the_cations_A": 0.526, "effective_charge_of_an_anion_over_that_travel_e": -1.88, "images": {"charge_switched_uC_per_cm2": [0.0, 5.5, 11.0, 16.6, 22.6, 32.1, 36.5, 44.6, 61.7, 62.2, 68.4, 74.4, 80.0, 85.5, 91.0], "energy_meV_per_formula_unit": [0.0, 3.8, 13.2, 24.7, 34.6, 40.3, 39.9, 38.5, 39.3, 39.7, 34.5, 24.6, 13.1, 3.8, 0.0], "largest_force_left_eV_per_A": 0.08}}, "top": {"r²SCAN+rVV10": {"a_b_c_A": [5.376, 5.162, 5.044], "angles_deg": [90.0, 89.8, 90.0], "volume_per_cation_site_A3": 34.99, "by_element": {"Zr": {"coordination": 5.8, "bond_A": 2.133, "bader_charge_e": 2.69}, "O": {"coordination": 2.9, "bond_A": 2.134, "bader_charge_e": -1.35}}, "mean_anion_shifts_from_fluorite_A": {"tetragonal_along_a": 0.343, "polar_along_c": 0.073, "antipolar_along_c": 0.069}, "mean_stress_in_the_plane_GPa": 7.4}, "gap_eV": {"r²SCAN+rVV10": 4.68, "HSE06": 5.77}}}, "across the cation planes": {"motion": "The threefold oxygens go on through a plane of cations, by the Pbcm structure. That moves charge the opposite way to the other two routes.", "barrier_meV_per_formula_unit": {"r²SCAN+rVV10": 137.0, "r²SCAN": 157.2, "PBEsol": 140.4, "LDA": 126.2, "HSE06": 180.5, "RPA@r²SCAN": 146.0}, "polarisation_uC_per_cm2": {"r²SCAN+rVV10": 70.0, "r²SCAN": 72.2, "PBEsol": 69.5, "LDA": 67.5}, "steepest_slope_as_a_field_there_and_back_MV_per_cm": {"r²SCAN+rVV10": [13.4, 13.4], "r²SCAN": [14.6, 14.6], "PBEsol": [13.9, 13.9], "LDA": [13.5, 13.5]}, "reversed_state's_energy_meV_per_formula_unit": {"r²SCAN+rVV10": 0.0, "r²SCAN": 0.0, "PBEsol": 0.0, "LDA": 0.0}, "r²SCAN+rVV10": {"anions'_mean_travel_against_the_cations_A": 0.73, "effective_charge_of_an_anion_over_that_travel_e": -2.09, "images": {"charge_switched_uC_per_cm2": [0.0, 9.0, 20.3, 34.5, 51.8, 70.0, 88.1, 105.4, 119.6, 131.0, 140.0], "energy_meV_per_formula_unit": [0.0, 8.7, 36.0, 77.1, 119.3, 136.9, 119.5, 77.5, 36.2, 8.8, 0.0], "largest_force_left_eV_per_A": 0.04}}, "top": {"r²SCAN+rVV10": {"a_b_c_A": [5.376, 5.162, 4.847], "volume_per_cation_site_A3": 33.63, "by_element": {"Zr": {"coordination": 6.4, "bond_A": 2.159, "bader_charge_e": 2.68}, "O": {"coordination": 3.1, "bond_A": 2.147, "bader_charge_e": -1.34}}, "mean_anion_shifts_from_fluorite_A": {"tetragonal_along_a": 0.374, "polar_along_c": 0.606, "antipolar_along_c": 0.606}, "mean_stress_in_the_plane_GPa": 9.5}, "gap_eV": {"r²SCAN+rVV10": 3.99, "HSE06": 5.1}}}}, "easiest_uniform_route": {"r²SCAN+rVV10": "by the tetragonal structure or with the layers changing roles (within 2 meV)", "HSE06": "with the layers changing roles or by the tetragonal structure (within 2 meV)", "RPA@r²SCAN": "with the layers changing roles or by the tetragonal structure (within 2 meV)"}, "lowest_free_path_found": {"search": "PET-MAD relaxed 14 paths, towards 3 reversed states. The one that was kept, by its r²SCAN+rVV10 top, began as the route with the layers changing roles, taken as a moving front. It has 2 high summits in PET-MAD, of which r²SCAN+rVV10 refined 2.", "barrier_meV_per_formula_unit": null}, "changes": {"from": "ZrO2, as a (001) film at 0% biaxial strain", "the barrier to uniform reversal by the tetragonal structure, in meV per formula unit": {"r²SCAN+rVV10": -3.8, "LDA": 3.1, "HSE06": -1.4, "RPA@r²SCAN": -0.4, "methods_agree_on_the_sign": "no among these, but there is no value in r²SCAN and PBEsol"}, "the barrier to uniform reversal with the layers changing roles, in meV per formula unit": {"r²SCAN+rVV10": -3.8, "HSE06": -1.8, "RPA@r²SCAN": -0.5, "methods_agree_on_the_sign": "too close to tell among these, but there is no value in r²SCAN, PBEsol and LDA"}, "the barrier to uniform reversal across the cation planes, in meV per formula unit": {"r²SCAN+rVV10": 5.4, "r²SCAN": 11.7, "PBEsol": 3.2, "LDA": -6.8, "HSE06": 13.7, "RPA@r²SCAN": -0.4, "methods_agree_on_the_sign": "no"}, "the polarisation that reverses by the tetragonal structure, in μC/cm²": {"r²SCAN+rVV10": -8.2, "r²SCAN": -9.0, "PBEsol": -8.0, "LDA": -6.2, "methods_agree_on_the_sign": "yes"}, "the polarisation that reverses across the cation planes, in μC/cm²": {"r²SCAN+rVV10": 3.6, "r²SCAN": 4.4, "PBEsol": 3.3, "LDA": 1.4, "methods_agree_on_the_sign": "yes"}}, "r²SCAN+rVV10_structure_at_the_top_by_the_tetragonal_structure": {"cell_A": [[10.752, 0.0, 0.0], [0.0, 10.324, 0.0], [-0.029, -0.006, 10.085]], "fractional_positions": {"Zr": "0.9955 0.0017 0.0219; 0.9955 0.0017 0.5219; 0.0045 0.2492 0.2717; 0.0045 0.2492 0.7717; 0.9955 0.5017 0.0219; 0.9955 0.5017 0.5219; 0.0045 0.7492 0.2717; 0.0045 0.7492 0.7717; 0.2545 0.0008 0.2717; 0.2545 0.0008 0.7717; 0.2455 0.2483 0.0219; 0.2455 0.2483 0.5219; 0.2545 0.5008 0.2717; 0.2545 0.5008 0.7717; 0.2455 0.7483 0.0219; 0.2455 0.7483 0.5219; 0.4955 0.0017 0.0219; 0.4955 0.0017 0.5219; 0.5045 0.2492 0.2717; 0.5045 0.2492 0.7717; 0.4955 0.5017 0.0219; 0.4955 0.5017 0.5219; 0.5045 0.7492 0.2717; 0.5045 0.7492 0.7717; 0.7545 0.0007 0.2717; 0.7545 0.0007 0.7717; 0.7455 0.2482 0.0219; 0.7455 0.2482 0.5219; 0.7544 0.5007 0.2717; 0.7544 0.5007 0.7717; 0.7455 0.7482 0.0219; 0.7455 0.7482 0.5219", "O": "0.1534 0.1215 0.1465; 0.0961 0.1217 0.3965; 0.1534 0.1215 0.6465; 0.0961 0.1217 0.8965; 0.0903 0.3675 0.1339; 0.1601 0.3673 0.3839; 0.0903 0.3675 0.6339; 0.1601 0.3673 0.8839; 0.1534 0.6215 0.1465; 0.0961 0.6217 0.3965; 0.1534 0.6215 0.6465; 0.0961 0.6217 0.8965; 0.0903 0.8675 0.1339; 0.1601 0.8673 0.3839; 0.0903 0.8675 0.6339; 0.1601 0.8673 0.8839; 0.4034 0.1285 0.1465; 0.3462 0.1283 0.3966; 0.4034 0.1285 0.6465; 0.3462 0.1283 0.8966; 0.3404 0.3824 0.1340; 0.4101 0.3827 0.3839; 0.3404 0.3824 0.6340; 0.4101 0.3827 0.8839; 0.4034 0.6285 0.1465; 0.3462 0.6283 0.3966; 0.4034 0.6285 0.6465; 0.3462 0.6283 0.8966; 0.3404 0.8824 0.1340; 0.4101 0.8827 0.3839; 0.3404 0.8824 0.6340; 0.4101 0.8827 0.8839; 0.6534 0.1216 0.1466; 0.5961 0.1218 0.3966; 0.6534 0.1216 0.6466; 0.5961 0.1218 0.8966; 0.5904 0.3676 0.1341; 0.6601 0.3673 0.3840; 0.5904 0.3676 0.6341; 0.6601 0.3673 0.8840; 0.6534 0.6216 0.1466; 0.5961 0.6218 0.3966; 0.6534 0.6216 0.6466; 0.5961 0.6218 0.8966; 0.5904 0.8676 0.1340; 0.6601 0.8673 0.3840; 0.5904 0.8676 0.6340; 0.6601 0.8673 0.8840; 0.9034 0.1285 0.1465; 0.8462 0.1283 0.3966; 0.9034 0.1285 0.6465; 0.8462 0.1283 0.8966; 0.8404 0.3824 0.1340; 0.9101 0.3827 0.3839; 0.8404 0.3824 0.6340; 0.9101 0.3827 0.8839; 0.9034 0.6285 0.1465; 0.8462 0.6283 0.3966; 0.9034 0.6285 0.6465; 0.8462 0.6283 0.8966; 0.8404 0.8824 0.1340; 0.9101 0.8827 0.3839; 0.8404 0.8824 0.6340; 0.9101 0.8827 0.8839"}}, "notes_on_the_results": {"doubts": ["In r²SCAN the band by the tetragonal structure falls into another phase, and has its top between two forms of that, so its top (31.4 meV per formula unit) isn't counted as this route's barrier.", "In PBEsol the band by the tetragonal structure falls into another phase, and has its top between two forms of that, so its top (40.5 meV per formula unit) isn't counted as this route's barrier.", "In r²SCAN the band with the layers changing roles falls into another phase, and has its top between two forms of that, so its top (37.6 meV per formula unit) isn't counted as this route's barrier.", "In PBEsol the band with the layers changing roles falls into another phase, and has its top between two forms of that, so its top (40.6 meV per formula unit) isn't counted as this route's barrier.", "In LDA the band with the layers changing roles settled on another way than in r²SCAN+rVV10, so its top (45.1 meV per formula unit) isn't counted as this route's barrier.", "The structure found as the free path's top lies no higher than an end of its path in r²SCAN+rVV10 (-45.2 meV per formula unit) and HSE06 (-79.0 meV per formula unit), so no barrier is given.", "r²SCAN+rVV10 found no saddle near the free path's top, which was only relaxed across PET-MAD's path, and wasn't relaxed in other functionals.", "The free path's top lies at 1.36 eV a cell in PET-MAD and -1.46 in r²SCAN+rVV10, where an atom has moved 1.15 Å from the path. So the search is a poor guide here, and it wasn't tested that this saddle still joins the two states."]}, "run_times": ["tighter r²SCAN+rVV10 relaxations of the phases in our DFT code, 6 runs (96 atoms): 37 to 104 s each on 8 vCPUs (AMD EPYC, Intel Xeon).", "one route's r²SCAN+rVV10 relaxations and elastic bands in our DFT code, with starts and steps from PET-MAD, 3 runs (96 atoms): 253 to 833 s each on 16 vCPUs (AMD EPYC).", "a search for paths with PET-MAD, and its r²SCAN+rVV10 saddles in our DFT code, 2 runs (96 atoms): 896 to 1,137 s each on 16 vCPUs (AMD EPYC).", "r²SCAN+rVV10 single points in our DFT code, with a search for lower electronic states and Bader charges (96 atoms): 444 s on 16 vCPUs (AMD EPYC).", "the phases, bands and saddle relaxed again in r²SCAN, in our DFT code, with steps from PET-MAD (96 atoms): 3,573 s on 16 vCPUs (AMD EPYC).", "tighter r²SCAN relaxations of the phases in our DFT code (96 atoms): 434 s on 8 vCPUs (Intel Xeon).", "r²SCAN single points in our DFT code, with a search for lower electronic states (96 atoms): 412 s on 8 vCPUs (AMD EPYC).", "the phases, bands and saddle relaxed again in PBEsol, in our DFT code, with steps from PET-MAD (96 atoms): 2,112 s on 16 vCPUs (AMD EPYC).", "tighter PBEsol relaxations of the phases in our DFT code (96 atoms): 244 s on 8 vCPUs (AMD EPYC).", "PBEsol single points in our DFT code, with a search for lower electronic states (96 atoms): 44 s on 16 vCPUs (AMD EPYC).", "the phases, bands and saddle relaxed again in LDA, in our DFT code, with steps from PET-MAD (96 atoms): 810 s on 16 vCPUs (AMD EPYC).", "tighter LDA relaxations of the phases in our DFT code (96 atoms): 467 s on 8 vCPUs (Intel Xeon).", "LDA single points in our DFT code, with a search for lower electronic states (96 atoms): 52 s on 16 vCPUs (AMD EPYC).", "HSE06 single points in our DFT code, with a search for lower electronic states (96 atoms): 59 s on one H200.", "single point with r²SCAN, then the RPA, in our DFT code, 4 runs (12 atoms): 17 to 22 s each on one H200.", "single points in our DFT code, with no result: 1 s on one H200.", "single point with r²SCAN, then the RPA, in our DFT code, 2 runs (12 atoms): 16 to 21 s each on one H100.", "r²SCAN+rVV10 single points in our DFT code, with a search for lower electronic states and Berry phases (96 atoms): 649 s on 16 vCPUs (AMD EPYC).", "r²SCAN single points in our DFT code, with a search for lower electronic states and Berry phases (96 atoms): 1,335 s on 16 vCPUs (AMD EPYC).", "PBEsol single points in our DFT code, with a search for lower electronic states and Berry phases (96 atoms): 293 s on 16 vCPUs (AMD EPYC).", "LDA single points in our DFT code, with a search for lower electronic states and Berry phases (96 atoms): 179 s on 16 vCPUs (AMD EPYC)."]}